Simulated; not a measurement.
{"formula": "BaTiO3", "space_group": "P4mm", "property": "a dopant's or impurity's charge states, levels and formation energy", "of": {"defect": "interstitial Ni"}, "series": ["Guests between the atoms in BaTiO3 (P4mm)", "Ni between the atoms in different crystals"], "results": {"r²SCAN": {"method": {"name": "r²SCAN supercell at one k-point, searched from several starting structures in PBEsol, corrected for its size, and set against HSE06's band edges", "program": "VASP 6.6.1 for the supercells and the alignment of the band edges, and our DFT code for the host's permittivities, gap in HSE06 and competing phases, with our own scripts for the search, the relaxations and the size correction", "known_error": "As it's run here, against 10 measured levels of interstitials (all in Si or Ge), this method was 0.08 eV off on average, or 7% of the gap (18% at worst), where guessing mid-gap is 27% off. Any that it didn't find in the gap (2) count as at its edge. That passed our mark. The tests of the method as it's run here weren't blind: the calculation, and our rules for which values count, were refined after results on those cases had been seen, though nothing was fitted to them. Formation energies were checked only for 8 interstitial 3d metals in Si, and were 0.43 eV (16%) from measured ones on average, and mostly too low.", "formation_energies": "They are VASP's, all lowered by 0.42 eV, which is our DFT code's difference from it on single points at a charge of +2, each with its own elements. That is because VASP's PAW files here are lighter. At a charge of +4 the shifted energy still lies about 0.11 eV above our DFT code's. The codes' difference can change with the guest's valence and bonds, so at another charge most of that shift may not apply."}, "values": {"host_band_gap_in_HSE06_eV": 3.31, "stable_charges": [4, 3, 2, 1, 0], "further_charges_may_be_stable": true, "transition_levels": [{"charges": "+4/+3", "above_valence_band_eV": 0.42, "below_conduction_band_eV": 2.89}, {"charges": "+3/+2", "above_valence_band_eV": 0.86, "below_conduction_band_eV": 2.45}, {"charges": "+2/+1", "rests_on": "the carrier's orbital in the distorted cell without it, which avoids self-interaction", "above_valence_band_eV": 2.71, "below_conduction_band_eV": 0.6, "kind": "electron localised at the defect"}, {"charges": "+1/0", "above_valence_band_eV": null, "below_conduction_band_eV": null}], "formation_energy_with_fermi_level_at_valence_band_top_eV": {"+4": -3.59, "+3": -3.18, "+2": -2.32, "+1": 0.39, "0": null}, "formation_energy_with_fermi_level_in_mid_gap_eV": 0.99, "growth_for_these_energies": {"favours_the_defect": "most", "chemical_potentials_from_elements_at_0_K_eV": {"Ni": 0.0}, "in_equilibrium_with": ["elemental Ni"]}, "unpaired_electrons": {"+4": 2, "+3": 1, "+2": 0, "+1": 1}}, "bader_charges": {"method": "Bader's partition of r²SCAN's density in our DFT code, on VASP's structures and spins, in units of e. They are usually much smaller than formal charges.", "by_the_cell's_charge": {"+4": {"guest": 1.26, "nearest_neighbours": [{"element": "O", "count": 4, "mean_charge": -1.09, "in_the_perfect_crystal": -1.3}]}, "+3": {"guest": 1.2, "nearest_neighbours": [{"element": "O", "count": 4, "mean_charge": -1.17, "in_the_perfect_crystal": -1.3}]}, "+2": {"guest": 0.96, "nearest_neighbours": [{"element": "O", "count": 4, "mean_charge": -1.23, "in_the_perfect_crystal": -1.3}]}}}, "second_code": {"method": "Our DFT code repeated the stable states in r²SCAN as single points on VASP's structures and spins, with its own PAW files and its own energies of the elements. It then searched each for a lower electronic state, with the spin free and the atoms held. The structures, the band edges, any change in a larger supercell and any hydrogen-like estimate are taken from the first calculation, so those aren't checked. For a localised carrier only the closed shell at its structure was repeated, since its energy is taken from that.", "levels_above_valence_band": {"(+4/+3)": {"VASP_eV": 0.42, "dft_eV": 0.44, "difference_as_percent_of_the_gap": 0.7}, "(+3/+2)": {"VASP_eV": 0.86, "dft_eV": 0.94, "difference_as_percent_of_the_gap": 2.5}, "(+2/+1)": {"VASP_eV": 2.71, "dft_eV": 2.76, "difference_as_percent_of_the_gap": 1.5}}, "formation_energy_from_the_elements_in_mid_gap": {"dft_eV": 0.99, "difference_as_percent": -29.8}, "search_by_charge": {"+4": "It found no state more than 0.05 eV lower.", "+3": "It found no state more than 0.05 eV lower.", "+2": "It found no state more than 0.05 eV lower."}}, "g0w0": {"method": "Our DFT code ran G₀W₀ from r²SCAN, without spin–orbit coupling, on the host's own cell, with a k-mesh of 4×4×4, and on the defect's closed shells, with the supercell's 60 sites and one k-point. A closed shell's quasiparticle gives the level with the atoms held, and our own code corrects that for the cell's size, taking its charge as a point. VASP's energy of the relaxation that follows is added where an electron leaves, and subtracted where one arrives. A level that takes several electrons at once is the mean of its steps. These levels weren't converged in the cell's size or checked against measurements, and a d or f level can depend strongly on the functional from which G₀W₀ starts.", "host's_gap_eV": 3.32, "levels": {"(+3/+2)": {"r²SCAN's_level_as_percent_of_HSE06's_gap": 26, "G₀W₀'s_level_above_its_valence_band_eV": 0.6, "as_percent_of_its_gap": 18, "steps": [{"from_charge": 2, "to_charge": 3, "G₀W₀'s_level_with_the_atoms_held_eV": 0.03, "r²SCAN's_relaxation_energy_eV": 0.56}]}}}}, "HSE06": {"method": {"name": "HSE06 supercell at one k-point, with the atoms relaxed from where r²SCAN left them after a search in PBEsol, and corrected for its size", "program": "Our DFT code, after the semilocal runs in VASP 6.6.1, with our own scripts for the search, the relaxations and the size correction", "known_error": "As it's run here, against 9 measured levels of interstitials (all in Si or Ge), this method was 0.13 eV off on average, or 12% of the gap (28% at worst), where guessing mid-gap is 26% off. Any that it didn't find in the gap (2) count as at its edge. That missed our pass mark, since it lacked over a fifth of the levels. It gave no value for 1 more. The tests of the method as it's run here weren't blind: the calculation, and our rules for which values count, were refined after results on those cases had been seen, though nothing was fitted to them."}, "values": {"host_band_gap_eV": 3.35, "stable_charges": [3, 2, 1, 0], "further_charges_may_be_stable": true, "transition_levels": [{"charges": "+3/+2", "above_valence_band_eV": 0.64, "below_conduction_band_eV": 2.7}, {"charges": "+2/+1", "above_valence_band_eV": 2.74, "below_conduction_band_eV": 0.6}, {"charges": "+1/0", "above_valence_band_eV": null, "below_conduction_band_eV": null}], "capture_of_a_carrier": {"charge_before": 3, "captures": "electron", "zero_phonon_line_eV": 2.7, "relaxation_energy_eV": 0.91, "mean_phonon_energy_meV": 73, "huang_rhys_factor": 12.5, "classical_barrier_to_nonradiative_capture_eV": 0.88, "emission_peak_if_radiative_eV": 1.79, "emission_width_at_300_K_eV": 0.65}}}, "DD-RSH-CAM": {"method": {"name": "DD-RSH-CAM supercell at one k-point, with the atoms relaxed from where r²SCAN left them after a search in PBEsol, and corrected for its size", "program": "Our DFT code, after the semilocal runs in VASP 6.6.1, with our own scripts for the search, the relaxations and the size correction", "known_error": "As it's run here, against 9 measured levels of interstitials (all in Si or Ge), this method was 0.23 eV off on average, or 20% of the gap (54% at worst), and mostly too high, where guessing mid-gap is 26% off. Any that it didn't find in the gap (2) count as at its edge. That missed our pass mark, since it lacked over a fifth of the levels. It gave no value for 1 more. The tests of the method as it's run here weren't blind: the calculation, and our rules for which values count, were refined after results on those cases had been seen, though nothing was fitted to them."}, "values": {"host_band_gap_eV": 4.31, "stable_charges": [4, 3, 2, 1, 0], "further_charges_may_be_stable": true, "transition_levels": [{"charges": "+4/+3", "above_valence_band_eV": 0.07, "below_conduction_band_eV": 4.24}, {"charges": "+3/+2", "above_valence_band_eV": 1.19, "below_conduction_band_eV": 3.12}, {"charges": "+2/+1", "above_valence_band_eV": 3.3, "below_conduction_band_eV": 1.01}, {"charges": "+1/0", "above_valence_band_eV": 3.65, "below_conduction_band_eV": 0.67}], "capture_of_a_carrier": {"charge_before": 3, "captures": "electron", "zero_phonon_line_eV": 3.12, "relaxation_energy_eV": 0.92, "mean_phonon_energy_meV": 75, "huang_rhys_factor": 12.4, "classical_barrier_to_nonradiative_capture_eV": 1.31, "emission_peak_if_radiative_eV": 2.2, "emission_width_at_300_K_eV": 0.65}}}}, "formation_energy_from_the_elements_in_mid_gap": {"about": "The guest comes from its element at 0 K, and any atom that it replaces returns to its own, so no compound limits their chemical potentials. The Fermi level is in the middle of HSE06's gap, and each method has its own lowest charge there. The elements have r²SCAN's structures and magnetic orders in each method, but for weak moments and moves worth under 0.05 eV, and any change that r²SCAN found in a larger supercell is added in each. Unless it's noted otherwise, the r²SCAN and rev-vdW-DF2 values are VASP's, shifted by our DFT code's difference from it on single points in r²SCAN. The HSE06 value comes from the same code and supercells as its levels, with no dispersion forces. The rev-vdW-DF2 value comes from single points in VASP on r²SCAN's structures and spins, at each charge within 0.5 eV of the lowest in r²SCAN. HSE06's and rev-vdW-DF2's formation energies haven't been checked against measurements. HSE06's value rests on elemental Ni, and a hybrid is poorly suited to a magnetic metal. The shift of VASP's values is 0.42 eV downwards.", "r²SCAN": {"program": "VASP, shifted towards our DFT code", "charge": 2, "energy_eV": 0.99}, "HSE06": {"program": "our DFT code", "charge": 2, "energy_eV": 0.42, "by_charge_with_fermi_level_at_valence_band_top_eV": {"+3": -3.57, "+2": -2.93, "+1": -0.18}}, "rev-vdW-DF2": {"program": "VASP, shifted towards our DFT code", "charge": 2, "energy_eV": 1.37}, "agreement": {"on_the_sign": "they agree", "spread_eV": 0.95, "spread_as_percent_of_the_mean_size": 103}}, "explaining_quantities": {"about": "These are for the first supercell, and the charges that came out stable, except those whose energy is only an estimate. Each functional relaxes from the last one's structure, and stops once it's predicted to gain under 8 meV more (16 in r²SCAN, after its first step), so distances may be a few hundredths of an Å off its own minimum, or still the last one's. One k-point can split bonds that should be equal, by as much as 6% for a soft centre in a narrow gap, and so a splitting of that size doesn't show a real distortion. A guest's move off its site may be false too. Orbitals are Kohn–Sham ones at the supercell's one k-point, which misses the band edges, and count from that functional's own valence-band top with no correction for the cell's charge, so they aren't transition levels. The nearest atoms needn't all be bonded.", "host_band_edges_on_r²SCAN's_structure_with_the_mean_potentials_aligned": {"r²SCAN": {"valence_band_top_eV": 0.0, "conduction_band_bottom_eV": 2.18}, "HSE06": {"valence_band_top_eV": -0.72, "conduction_band_bottom_eV": 2.58}}, "r²SCAN": {"moments_and_shares": "within VASP's atomic spheres", "by_charge": {"+4": {"nearest_atoms_Å": {"O": [1.79, 1.79, 1.8, 1.8]}, "largest_move_of_a_host_atom_Å": 0.56, "the_cell's_moment_μB": 2, "moment_on_the_guest_μB": 0.7, "highest_filled_orbital": {"eV": -0.48, "percent_on_the_guest": 2}, "lowest_empty_orbital": {"eV": -0.15, "percent_on_the_guest": 35}}, "+3": {"nearest_atoms_Å": {"O": [1.77, 1.77, 1.86, 1.86]}, "largest_move_of_a_host_atom_Å": 0.55, "the_cell's_moment_μB": 1, "moment_on_the_guest_μB": 0.61, "highest_filled_orbital": {"eV": -0.38, "percent_on_the_guest": 26}, "lowest_empty_orbital": {"eV": 0.27, "percent_on_the_guest": 61}}, "+2": {"nearest_atoms_Å": {"O": [1.87, 1.87, 1.87, 1.87]}, "largest_move_of_a_host_atom_Å": 0.52, "the_cell's_moment_μB": 0, "highest_filled_orbital": {"eV": 0.28, "percent_on_the_guest": 69}, "lowest_empty_orbital": {"eV": 2.46, "percent_on_the_guest": 0}}, "+1": {"nearest_atoms_Å": {"O": [1.98, 1.98, 1.98, 1.98]}, "largest_move_of_a_host_atom_Å": 0.47, "percent_of_the_trapped_carrier_on_the_guest": 64}}}, "HSE06": {"moments_and_shares": "Hirshfeld's and Voronoi's, in our DFT code", "by_charge": {"+3": {"nearest_atoms_Å": {"O": [1.77, 1.77, 1.84, 1.84]}, "largest_move_of_a_host_atom_Å": 0.6, "the_cell's_moment_μB": 1, "moment_on_the_guest_μB": 0.77, "highest_filled_orbital": {"eV": -0.49, "percent_on_the_guest": 0}, "lowest_empty_orbital": {"eV": 1.88, "percent_on_the_guest": 65}}, "+2": {"nearest_atoms_Å": {"O": [1.86, 1.86, 1.86, 1.86]}, "largest_move_of_a_host_atom_Å": 0.54, "the_cell's_moment_μB": 0, "highest_filled_orbital": {"eV": -0.25, "percent_on_the_guest": 37}, "lowest_empty_orbital": {"eV": 3.7, "percent_on_the_guest": 0}}, "+1": {"nearest_atoms_Å": {"O": [2.01, 2.01, 2.01, 2.01], "Ba": [2.5]}, "largest_move_of_a_host_atom_Å": 0.48, "the_cell's_moment_μB": 1, "moment_on_the_guest_μB": 0.88, "highest_filled_orbital": {"eV": 1.13, "percent_on_the_guest": 45}, "lowest_empty_orbital": {"eV": 3.75, "percent_on_the_guest": 1}}}}, "DD-RSH-CAM": {"moments_and_shares": "Hirshfeld's and Voronoi's, in our DFT code", "by_charge": {"+4": {"nearest_atoms_Å": {"O": [1.77, 1.78, 1.81, 1.87]}, "largest_move_of_a_host_atom_Å": 0.63, "the_cell's_moment_μB": 2, "moment_on_the_guest_μB": 1.25, "highest_filled_orbital": {"eV": -0.5, "percent_on_the_guest": 0}, "lowest_empty_orbital": {"eV": 1.76, "percent_on_the_guest": 4}}, "+3": {"nearest_atoms_Å": {"O": [1.78, 1.78, 1.83, 1.83]}, "largest_move_of_a_host_atom_Å": 0.63, "the_cell's_moment_μB": 1, "moment_on_the_guest_μB": 1.16, "highest_filled_orbital": {"eV": -0.51, "percent_on_the_guest": 0}, "lowest_empty_orbital": {"eV": 3.37, "percent_on_the_guest": 39}}, "+2": {"nearest_atoms_Å": {"O": [1.86, 1.86, 1.86, 1.86]}, "largest_move_of_a_host_atom_Å": 0.57, "the_cell's_moment_μB": 0, "highest_filled_orbital": {"eV": -0.45, "percent_on_the_guest": 1}, "lowest_empty_orbital": {"eV": 4.68, "percent_on_the_guest": 0}}, "+1": {"nearest_atoms_Å": {"O": [2.0, 2.01, 2.01, 2.01], "Ba": [2.49]}, "largest_move_of_a_host_atom_Å": 0.49, "the_cell's_moment_μB": 1, "moment_on_the_guest_μB": 0.95, "highest_filled_orbital": {"eV": 1.03, "percent_on_the_guest": 78}, "lowest_empty_orbital": {"eV": 4.72, "percent_on_the_guest": 1}}, "0": {"nearest_atoms_Å": {"O": [2.0, 2.0, 2.0, 2.01]}, "largest_move_of_a_host_atom_Å": 0.49, "the_cell's_moment_μB": 2, "moment_on_the_guest_μB": 0.95, "highest_filled_orbital": {"eV": 1.69, "percent_on_the_guest": 0}, "lowest_empty_orbital": {"eV": 4.64, "percent_on_the_guest": 1}}}}}, "structure": {"host": {"relaxed_in": "r²SCAN", "relaxed_by": "our DFT code", "cell": {"a": 3.972, "c": 4.113}, "sites": [["Ba", "1a", 0, 0, 0], ["Ti", "1b", 0.5, 0.5, 0.4818], ["O", "1b", 0.5, 0.5, 0.0394], ["O", "2c", 0.5, 0, 0.5223]], "starting_structure": "a measured one from the Crystallography Open Database"}, "defect_in_r²SCAN": {"supercell_vectors_Å": [[-3.972, -7.944, -4.113], [3.972, -7.944, 4.113], [-7.944, 3.972, 4.113]], "the_16_nearest_atoms_from_the_guest_by_charge_Å": {"+4": [["O", 0.0, 1.79, 0.04], ["O", 0.01, -1.79, 0.03], ["O", 1.8, 0.0, 0.03], ["O", -1.8, 0.0, 0.04], ["Ba", 0.01, 0.02, 2.55], ["Ba", -0.03, -0.02, -2.59], ["Ti", 2.07, 2.08, -0.15], ["Ti", 2.08, -2.08, -0.16], ["Ti", -2.09, -2.08, -0.14], ["Ti", -2.1, 2.08, -0.14], ["O", 1.94, 1.95, -1.97], ["O", -1.97, 1.96, -1.96], ["O", -1.97, -1.97, -1.96], ["O", 1.96, -1.96, -1.98], ["O", -1.96, -1.95, 2.12], ["O", -1.98, 1.98, 2.16]], "+3": [["O", 1.77, 0.0, 0.05], ["O", -1.77, 0.0, 0.04], ["O", 0.0, 1.86, 0.05], ["O", 0.01, -1.86, 0.02], ["Ba", 0.0, 0.03, 2.55], ["Ba", -0.02, -0.02, -2.57], ["Ti", 2.03, 2.08, -0.16], ["Ti", 2.04, -2.08, -0.17], ["Ti", -2.05, -2.08, -0.15], ["Ti", -2.06, 2.08, -0.16], ["O", 1.95, 1.95, -1.97], ["O", -1.98, 1.98, -1.98], ["O", -1.98, -1.98, -1.98], ["O", 1.99, -1.97, -2.0], ["O", -1.96, -1.95, 2.14], ["O", 1.98, -1.98, 2.2]], "+2": [["O", 0.01, -1.87, 0.03], ["O", 1.87, 0.0, 0.05], ["O", -1.87, 0.0, 0.04], ["O", 0.0, 1.87, 0.05], ["Ba", 0.01, 0.02, 2.51], ["Ba", -0.03, -0.02, -2.54], ["Ti", 2.02, 2.02, -0.16], ["Ti", 2.02, -2.04, -0.17], ["Ti", -2.04, -2.03, -0.15], ["Ti", -2.04, 2.03, -0.16], ["O", 1.95, 1.96, -1.98], ["O", -1.98, 1.99, -1.98], ["O", -1.98, -1.99, -1.99], ["O", 1.98, -1.98, -2.0], ["O", -1.96, -1.96, 2.16], ["O", 1.98, -1.99, 2.21]], "+1": [["O", 1.98, 0.0, 0.08], ["O", 0.0, -1.98, 0.06], ["O", -0.01, 1.98, 0.08], ["O", -1.98, 0.0, 0.07], ["Ba", 0.0, 0.02, 2.5], ["Ba", -0.04, -0.01, -2.5], ["Ti", 1.98, 1.99, -0.12], ["Ti", 1.98, -2.01, -0.13], ["Ti", -2.03, -2.0, -0.11], ["Ti", -2.02, 2.0, -0.11], ["O", 1.95, 1.96, -1.94], ["O", 1.97, -1.97, -1.96], ["O", -1.98, 1.98, -1.94], ["O", -1.98, -1.98, -1.95], ["O", -1.97, -1.96, 2.18], ["O", 1.97, -1.98, 2.23]]}}}, "notes": {"on all the methods": ["By its imaginary polar vibration the perfect crystal would distort at 0 K, and these numbers are for the undistorted form.", "Charges from +4 to 0 were calculated, in a supercell of 60 atoms whose images lie 9.8 Å apart. There, at one mean-value k-point, away from Γ, VASP relaxed 67 defect structures with PBEsol, and then, with r²SCAN, the best at each charge that the defect held. A relaxation stops, often at its first step in the second functional, once it is predicted to gain under 4 meV more in the first or 8 meV in the second (16 after its first step), and that gain is counted. One that runs out of steps may have up to 50 meV left. The size correction (after Kumagai and Oba) uses a static permittivity taken as 21 to over 200 by axis. In our DFT code's perturbation theory with r²SCAN a polar vibration is imaginary, at 130i cm⁻¹, so the crystal has no static permittivity of its own, and that vibration is taken as real and very soft. Of the structures in PBEsol, 36 began from random places, at charges of +4, +3 and +2, and five of these came to no usable end. Where PBEsol left other forms near the best there, the lowest few were relaxed in r²SCAN too. Last, four in PBEsol began from the best structure of a nearby charge. That stage found no clearly lower state that is counted.", "With r²SCAN, VASP also ran the states that are stable or nearly so in a larger supercell, of 130 atoms whose images lie 12.6 Å apart, but at a charge of +4, a carrier that was held in the first cell didn't stay localised there by our test, which can be too strict. So they all keep the first cell's energies, of which that state's is less sure than usual.", "Only its likeliest places and some random ones were calculated, so a lower one may have been missed.", "A guest that takes a host atom's site, and leaves that atom between the others, can count as this defect too, but the search often misses such forms. The values aren't compared with those of the two as separate defects, which may cost less.", "Only the nearest neighbours are listed, so longer bonds may be left out.", "Every value leaves out spin–orbit coupling, which in r²SCAN hardly changes the host's gap.", "The host was relaxed with its symmetry kept. On a coarser k-mesh that both codes took, VASP's gap with the supercell's PAW files differs from our DFT code's in HSE06 by −0.095 eV (−2.9%), and in DD-RSH-CAM by −0.104 eV (−2.4%). The conduction-band bottom is set by our DFT code's gap, so depths below it from VASP's cells would change by as much against VASP's own.", "DD-RSH-CAM's share of exact exchange comes from the electronic permittivity in r²SCAN, and wasn't made self-consistent. Fitted to the screening in the random-phase approximation on r²SCAN's bands, its inverse range is 1.45 Å⁻¹.", "The search can still miss a lower structure. In 91 settled defects of a random sample, twelve further random starting structures at each charge that they held lowered the least energy at some Fermi level by over 0.1 eV in 11, in r²SCAN's first supercell. The median of those falls was 0.4 eV (17% of the gap), and the largest 1.9 eV. Counting unstable charges too, 27 of 424 states fell by over 0.1 eV. This record's values include no such further random structures.", "To scale any error here, 0.1 eV is 3% of this crystal's gap in HSE06. The tests and other runs of ours that the methods' notes cite mostly used earlier builds of the programs."], "on r²SCAN": ["Aligned by the mean electrostatic potential, HSE06's valence-band top lies 0.73 eV below r²SCAN's, and its conduction-band bottom 0.40 eV above r²SCAN's, whose gap is 2.18 eV with the supercell's settings. Unless it is said below, a deep level stays put while those edges move, so its depth changes by that edge's shift.", "At the level (+2/+1) the electron is localised on a single Ni (one with 4 O neighbours). Its energy is taken from the orbital that it fills, in the distorted cell with that orbital empty, since r²SCAN would spread it out, and moves with the conduction-band bottom from r²SCAN to HSE06. The level (+1/0) isn't given: a further electron may well be held like the one before it, but this method can't show how deeply. It isn't known whether the defect can turn negative.", "At a charge of +2, it has 4 O at 1.87 Å. At a charge of +3, with one unpaired electron and 57% of the atoms' spin on one Ni, it has 4 O at 1.77 to 1.86 Å. At a charge of +4, with two unpaired electrons and 33% of the atoms' spin on one Ni, it has 4 O at 1.79 Å. At a charge of +1 the defect has the localised electron. 64% of its orbital is on one Ni, with 32% in all on four O nearby. The Ni's 4 bonds to O, of 1.87 Å, lengthen by 0.11 Å.", "At a charge of 0 it or the atoms near it can rearrange, but the best such structure that was found misses being stable by 0.71 eV where it comes nearest: it has 3 O at 1.77 to 2.00 Å.", "Of that relaxation, 0.39 eV is the correction for the cell's size, mostly for the ions' polarisation beyond it. The motion and its forces are only those within the cell. By the forces that set off that motion, the phonons' mean energy is 71 meV, and so the Huang–Rhys factor is 11. That makes the band 0.57 eV wide at half its height in the cold, and 0.61 eV at 300 K. The two states' parabolas cross 0.82 eV up, which is the classical barrier to capture without light. Any error in HSE06's gap passes into these energies. Stiff modes rule the phonons' mean energy, so the Huang–Rhys factor is a lower bound. This isn't the light of a transition within Ni's own d or f shells, which wasn't calculated. In our tests of an earlier version of this method in GaN, emission peaks were 0.15 to 0.9 eV too low, or 4 to 26% of its gap.", "Where Ni has a partly filled d or f shell, its levels are less sure, since r²SCAN misplaces such a shell. At a charge of 0 a state with two unpaired electrons lay lowest in PBEsol, but had some of its charge in a band. So the one that was kept, with no unpaired electrons, may be an excited state, and that charge more stable than it seems.", "These further numbers aren't settled. By r²SCAN's own states, at +4, +3, +2, +1 and 0, without the trapped one, (+1/0) lies 0.05 eV inside the conduction band.", "These numbers aren't settled, and are only for information. With the Fermi level at the valence-band top, the formation energy came out at 3.69 eV or less at a charge of 0. A bound isn't a run's energy, but that of the next charge with a weakly bound carrier added.", "With the Fermi level less than 1.16 eV above the valence-band top its energy is below zero, so it would form until it had pushed the Fermi level back.", "The level (+4/+3) lies inside r²SCAN's own valence band, and would leave the gap if it moved with that edge to HSE06's. In such a compound of Ti, HSE06's gap may be too wide as well as too narrow, and the levels' depths err with it. The edges' error also passes into the formation energies of charged states, and of those with a shallow or localised carrier.", "The chemical potentials rest on energies at 0 K in r²SCAN, by our DFT code, of the elements, the host and any competing phases, each relaxed within its symmetry and searched for lower magnetic states in small cells. Those phases were picked from lists of known and predicted crystals by earlier calculations and learned potentials' estimates, so one may have been missed. Unmeasured cells that seem to be only the host with a little of the guest weren't counted."], "on HSE06": ["Our DFT code then relaxed the perfect cell and seven of the defect's structures in HSE06, on the same lattice. The perfect cell's atoms moved by up to 0.03 Å, which gained 0.16 eV, and the defect's structures were given the same moves beforehand. The valence-band top and the gap of 3.35 eV are HSE06's by our DFT code for the crystal's own cell, whose atoms were relaxed likewise, but on a k-mesh and with its symmetry kept. That widened the gap by 0.04 eV.", "At each structure's end our DFT code searched for a lower electronic state, with the net spin free. The atoms were held in that search, so it can miss a state that is lower only once they have moved. For the states that count it found none more than 0.03 eV lower.", "As the Fermi level rises through the gap, the defect's charge goes from +3 to +2, then +1, then 0. (+3/+2) lies 0.64 eV above the valence-band top and 2.70 eV below the conduction-band bottom. (+2/+1) lies 2.74 eV above the valence-band top and 0.60 eV below the conduction-band bottom. (+1/0) isn't settled: at a charge of 0, a further electron may well be held like the one before it, but this method can't show by how much. It isn't known whether the defect can turn negative.", "Counting from the valence-band top, the study from r²SCAN's energies, in HSE06's gap of 3.31 eV on r²SCAN's structure, has (+4/+3) at 0.42 eV; (+3/+2) at 0.86 eV; (+2/+1) at 2.71 eV; (+1/0) not settled. That study's energy at a charge of +1 isn't plain r²SCAN's, whose self-interaction tends to spread a carrier. The trapped electron's energy is taken from its orbital, as calculated in the same structure without that carrier.", "At a charge of +2, it has 4 O at 1.86 Å. At a charge of +3, with one unpaired electron and 68% of the atoms' spin on one Ni, it has 4 O at 1.77 to 1.84 Å. At a charge of +1, with one unpaired electron and 79% of the atoms' spin on one Ni, it has 4 O at 2.01 Å.", "The defect's own relaxation in HSE06 gained 0.13 eV at +4, 0.06 eV at +3, 0.03 eV at +2, 0.03 eV at +1 and 0.05 eV at 0. With self-interaction taken out, the study in r²SCAN traps an electron 0.60 eV from the conduction-band bottom, at a charge of +1. Methods can differ by half an eV or more on such a carrier, even on one structure.", "At a charge of +3 the defect can capture an electron from the conduction-band bottom, which frees 2.70 eV. The atoms then move, by 1.4 amu^½ Å in mass-weighted distance, and give 0.91 eV to phonons, so the emission peaks at 1.79 eV. Of that relaxation, 0.42 eV is the correction for the cell's size, mostly for the ions' polarisation beyond it. The motion and its forces are only those within the cell. By the forces that set off that motion, the phonons' mean energy is 73 meV, and so the Huang–Rhys factor is 12. That makes the band 0.61 eV wide at half its height in the cold, and 0.65 eV at 300 K. The two states' parabolas cross 0.88 eV up, which is the classical barrier to capture without light. Any error in HSE06's gap passes into these energies. Stiff modes rule the phonons' mean energy, so the Huang–Rhys factor is a lower bound. This isn't the light of a transition within Ni's own d or f shells, which wasn't calculated. This hybrid's light, as it's calculated here, wasn't checked against measurement.", "Where Ni has a partly filled d or f shell, its levels are less sure, since its starting structures and spins come from semilocal functionals, and a hybrid too can misplace such a shell.", "These further numbers aren't settled. Another state at a charge of 0 isn't counted, since some of the charge is in a band. If it is counted, then by HSE06's own states, at +4, +3, +2, +1 and 0, (+1/0) lies 0.16 eV inside the conduction band. The energy of so spread an electron depends on the cell. At its one k-point, the perfect crystal's lowest empty level lies 0.39 eV above the conduction-band bottom, and the electron gains up to 0.17 eV by exchange with itself.", "In such a compound of Ti, HSE06's gap may be too wide as well as too narrow, and the levels' depths err with it."], "on DD-RSH-CAM": ["Our DFT code then relaxed the perfect cell and seven of the defect's structures in DD-RSH-CAM, on the same lattice. The perfect cell's atoms moved by up to 0.04 Å, which gained 0.24 eV, and the defect's structures were given the same moves beforehand. The valence-band top and the gap of 4.31 eV are DD-RSH-CAM's by our DFT code for the crystal's own cell, whose atoms were relaxed likewise, but on a k-mesh and with its symmetry kept. That widened the gap by 0.05 eV. DD-RSH-CAM's share of exact exchange falls from 100% at short range to 18% at long range, which is the inverse of the crystal's electronic permittivity, and is half way between at 0.3 Å. Where a band edge is made of d levels whose shell isn't full, DD-RSH-CAM's gap can be far too wide: by 1 to 3 eV in the monoxides from MnO to NiO (Liu et al., 2020, J. Phys.: Condens. Matter 32, 015502). In our tests it is 0.7 eV too wide in TiO₂, whose shell is empty, and in LiCoO₂, whose cobalt has no moment, it is 6.5 eV where HSE06 gives 4.2.", "At each structure's end our DFT code searched for a lower electronic state, with the net spin free. The atoms were held in that search, so it can miss a state that is lower only once they have moved. At a charge of +2 it found a state 0.07 eV lower, with a net moment of 0.0 μB, which isn't counted, since its own run didn't stay in it.", "As the Fermi level rises through the gap, the defect's charge goes from +4 to +3, then +2, then +1, then 0. (+4/+3) lies 0.07 eV above the valence-band top and 4.24 eV below the conduction-band bottom. (+3/+2) lies 1.19 eV above the valence-band top and 3.12 eV below the conduction-band bottom. (+2/+1) lies 3.30 eV above the valence-band top and 1.01 eV below the conduction-band bottom. (+1/0) lies 3.65 eV above the valence-band top and 0.67 eV below the conduction-band bottom. No negative state was found to be stable in the gap.", "Counting from the valence-band top, the study from r²SCAN's energies, in HSE06's gap of 3.3 eV, has (+4/+3) at 0.42 eV; (+3/+2) at 0.86 eV; (+2/+1) at 2.71 eV; (+1/0) not settled. That study's energy at a charge of +1 isn't plain r²SCAN's, whose self-interaction tends to spread a carrier. The trapped electron's energy is taken from its orbital, as calculated in the same structure without that carrier.", "At a charge of +2, it has 4 O at 1.86 Å. At a charge of +3, with one unpaired electron and 85% of the atoms' spin on one Ni, it has 4 O at 1.78 to 1.83 Å. At a charge of +1, with one unpaired electron and 84% of the atoms' spin on one Ni, it has 4 O at 2.01 Å. At a charge of +4, with two unpaired electrons and 78% of the atoms' spin on one Ni and one O, it has 4 O at 1.77 to 1.87 Å. At a charge of 0, with two unpaired electrons and 84% of the atoms' spin on one Ni and one Ti, it has 4 O at 2.00 Å.", "The defect's own relaxation in DD-RSH-CAM gained 0.40 eV at +4, 0.12 eV at +3, 0.06 eV at +2, 0.04 eV at +1 and 0.62 eV at 0. With self-interaction taken out, the study in r²SCAN traps an electron 0.60 eV from the conduction-band bottom, at a charge of +1. Methods can differ by half an eV or more on such a carrier, even on one structure.", "At a charge of +3 the defect can capture an electron from the conduction-band bottom, which frees 3.12 eV. The atoms then move, by 1.3 amu^½ Å in mass-weighted distance, and give 0.92 eV to phonons, so the emission peaks at 2.20 eV. Of that relaxation, 0.49 eV is the correction for the cell's size, mostly for the ions' polarisation beyond it. The motion and its forces are only those within the cell. By the forces that set off that motion, the phonons' mean energy is 75 meV, and so the Huang–Rhys factor is 12. That makes the band 0.62 eV wide at half its height in the cold, and 0.65 eV at 300 K. The two states' parabolas cross 1.3 eV up, which is the classical barrier to capture without light. Any error in DD-RSH-CAM's gap passes into these energies. Stiff modes rule the phonons' mean energy, so the Huang–Rhys factor is a lower bound. This isn't the light of a transition within Ni's own d or f shells, which wasn't calculated. This hybrid's light, as it's calculated here, wasn't checked against measurement.", "Where Ni has a partly filled d or f shell, its levels are less sure, since its starting structures and spins come from semilocal functionals, and a hybrid too can misplace such a shell. No run was made at a negative charge, since the search stops where PBEsol shows no level of the defect's own for more electrons, so such a state isn't ruled out. That near the valence-band top, and at so high a charge, (+4/+3) may not lie in the gap at all, given the error of the correction for the cell's size.", "The search can miss holes that are trapped on separate anions, and the hybrid was given a further start for them only where its notes say so, on one choice of atoms. So a state with several holes may lie lower than any here, by some tenths of an eV or more, which would move or add levels on the valence band's side."]}, "run_times": ["HSE06 single point, with a search for lower states, in our DFT code (60 atoms): 20 s on one H200.", "HSE06 relaxation, with a search for lower states, in our DFT code (60 atoms): 17 s on one H200.", "HSE06 band edges of the host in our DFT code (5 atoms): 8 s on 16 vCPUs (AMD EPYC).", "HSE06 relaxation of the host's own cell in our DFT code (5 atoms): 14 s on 8 vCPUs (AMD EPYC).", "HSE06 band edges of the host in our DFT code (5 atoms): 40 s on 8 vCPUs (Intel Xeon).", "HSE06 relaxation, with a search for lower states, in our DFT code, 7 runs (61 atoms): 425 to 1,261 s each on 8 vCPUs (AMD EPYC, Intel Xeon).", "DD-RSH-CAM single point, with a search for lower states, in our DFT code (60 atoms): 43 s on one H200.", "DD-RSH-CAM relaxation, with a search for lower states, in our DFT code (60 atoms): 17 s on one H200.", "DD-RSH-CAM band edges of the host in our DFT code (5 atoms): 9 s on 16 vCPUs (AMD EPYC).", "DD-RSH-CAM relaxation of the host's own cell in our DFT code (5 atoms): 21 s on 8 vCPUs (AMD EPYC).", "DD-RSH-CAM band edges of the host in our DFT code (5 atoms): 21 s on 8 vCPUs (AMD EPYC).", "DD-RSH-CAM relaxation, with a search for lower states, in our DFT code, 7 runs (61 atoms): 919 to 7,554 s each on 8 vCPUs (AMD EPYC, Intel Xeon).", "HSE06 single point, with a search for lower states, in our DFT code (61 atoms): 109 s on 8 vCPUs (AMD EPYC).", "DD-RSH-CAM single point, with a search for lower states, in our DFT code (61 atoms): 166 s on 8 vCPUs (AMD EPYC).", "HSE06 single point of a reference in our DFT code (1 atoms): 104 s on 8 vCPUs (AMD EPYC).", "r²SCAN single point, with a search for lower states, in our DFT code, 5 runs (60 to 61 atoms): 31 to 311 s each on 8 vCPUs (AMD EPYC, Intel Xeon).", "r²SCAN single point of a reference in our DFT code (1 atoms): 5 s on 8 vCPUs (AMD EPYC).", "G₀W₀ of the host in our DFT code (5 atoms): 9 s on 16 vCPUs (AMD EPYC).", "G₀W₀ of a doped supercell in our DFT code (61 atoms): 49 s on 16 vCPUs (Intel Xeon)."]}